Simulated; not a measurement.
{"formula": "TiV5W4", "space_group": "P4/mmm", "property": "Bader charges", "method": {"name": "r²SCAN, with Bader's analysis of the density", "program": "our DFT code", "known_error": "In our tests on over 100 crystals, our DFT code's and VASP's mean charges of an element differed by 0.01 e in the median, and by about 0.3 e at most, in perchlorates, where our DFT code's match a calculation with all the electrons."}, "notes": ["Sites are numbered by element in the order of the structure's list, and are given only where an element's atoms differ by 0.05 e or more.", "A Bader charge is not an oxidation state: in a salt it's usually smaller, and in an alloy it also counts how the atoms share the space.", "Our own script averages the atoms' charges, and gives any maximum of the density on a bond between two like atoms of a non-metal or metalloid to those atoms.", "Electrons between the atoms, as in an electride, count as an atom's unless the density has a maximum there.", "The values leave out spin–orbit coupling.", "The remaining notes are on the crystal's structure and ground state.", "r²SCAN can give a metal moments that are too large, or that the real one lacks, and can choose the wrong order."], "caution": "The crystal's structure or ground state is in some doubt; see the notes after the results.", "structure": {"cell": {"a": 3.075, "c": 15.488}, "sites": [["Ti", "1a", 0, 0, 0], ["V", "1d", 0.5, 0.5, 0.5], ["V", "2h", 0.5, 0.5, 0.1076], ["V", "2h", 0.5, 0.5, 0.3026], ["W", "2g", 0, 0, 0.2025], ["W", "2g", 0, 0, 0.4013]], "relaxed_in": "r²SCAN", "starting_structure": "a calculated one from the Alexandria database"}, "values": {"mean_charges_e": {"Ti": 0.75, "V": 0.51, "W": -0.83}, "charges_of_unlike_sites_e": {"V1": 0.74, "V2": 0.17, "V3": 0.74, "W1": -0.92, "W2": -0.74}, "mean_basin_volumes_Å3": {"Ti": 12.6, "V": 11.4, "W": 19.2}}, "ground_state": {"method": "r²SCAN", "program": "our DFT code", "energy_above_hull_meV_per_atom": 31, "magnetic_order": "ferromagnetic", "kind_of_order_is_decided_in_this_method": false}, "notes_on_the_results": {"notes": ["The remaining notes are on the crystal's structure and ground state.", "The magnetic order is undecided, since the lowest states are too close to rank with confidence."]}, "run_times": {"this_property": ["Our DFT code, r²SCAN single point with Bader charges (10 atoms, 576 k-points, spin-polarised): 2.0 min on 4 vCPUs (AMD EPYC)."]}}